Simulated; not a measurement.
{"reaction": "MoBr4 + NH3 → MoBr3(NH2) + HBr", "what": "Exchange of Br in molybdenum tetrabromide with NH3, in the gas", "ligands": {"NH2": "amido"}, "about": "Each species is calculated as one uncharged molecule in vacuum, in its lowest form found, whatever its form in a real solid, liquid or vapour. Molecules are chosen to fill series, and some have never been made.", "series": ["Exchange of Br in MBr4 with NH3, in the gas", "Exchange of X in MoX4 with NH3, in the gas", "Exchange of Br in MoBr4 with a co-reactant, in the gas"], "method": {"program": "The DFT code, in Gaussian basis sets, with all electrons and scalar relativity (X2C).", "structures": "Shapes, conformers and spins were searched with the learned potential OrbMol-v2. The lowest few of each spin were then relaxed in PBE0-D3(BJ), which also gave the harmonic vibrations. That used x2c-TZVPPall on C and H, and the energies' basis on other atoms.", "energies": "Single points on those structures, each with a search for lower electronic states, in x2c-TZVPPall (quadruple zeta from K on) with added diffuse functions, and with no counterpoise correction. Open shells are unrestricted, and so is a singlet where that lowers it. Each species has the spin that is lowest in ωB97M-V, which is the main method. ωB97M(2) is a double hybrid. Its second-order term can fail badly for a partly filled d shell, above all in the first row.", "CCSD(T)": "On restricted Hartree–Fock orbitals, in x2c-TZVPPall, plus MP2's change on going to x2c-QZVPPall with added diffuse functions. Hf to Hg instead have cc-pwCVTZ-PP and cc-pwCVQZ-PP, with core potentials. The valence is correlated, with any shells just under it, and the rest is frozen. It isn't extrapolated to a complete basis.", "thermal_terms": "An ideal gas at 1 bar, of rigid rotors with PBE0-D3(BJ)'s unscaled harmonic vibrations. The entropy of modes under about 100 cm⁻¹ is damped by Grimme's formula. Only one conformer counts, so entropies and free energies of floppy molecules are rough. All the methods share these terms, and the spin–orbit shift.", "charges_and_bond_orders": "Intrinsic charges and spin populations come from the DFT code's own form of intrinsic atomic orbitals, and bond orders are Wiberg–Mayer indices in similar orbitals.", "spin_orbit_coupling": "Its shift is that of self-consistent two-component PBE0, in a triple-zeta basis with spin–orbit core potentials on heavy atoms. A light degenerate radical has its first-order lowering instead, and a free F, Cl or Br atom has its hydride's shift plus that lowering (an atom's from the DFT code's built-in PBE atom)."}, "check_against_measurements": "This reaction counts as unchecked, as the check had too few cases like it. On 30 measured exchange enthalpies (nearly all the mean, per ligand, of replacing all of a centre's halides, methyls or hydrides with HF or water), ωB97M-V is off by a mean of 5 kJ/mol (11%), and passes the marks that were set beforehand.", "check_of_the_search": "Of 139 random reactions that were searched again, with 2.5 times the effort and other random starts, 0 of 263 species and 2 of 32 saddles came out over 4 kJ/mol lower. The largest fall in a barrier was 41 kJ/mol (13%). The reaction enthalpies moved by a mean of 0.1 kJ/mol (0.04%). That leaves out 1 whose repeat hadn't ended.", "products_less_reactants": {"enthalpy_at_298_K_kJ_per_mol": {"ωB97M-V": 48.3, "PBE0-D3(BJ)": 58.0, "r²SCAN-D4": 60.8, "ωB97M(2)": 58.9, "CCSD(T)": 52.0}, "agreement": "The 5 values agree on its sign. They span 12 kJ/mol, or 26% of ωB97M-V's.", "its_parts_kJ_per_mol": {"ωB97M-V electronic energy": 59.6, "spin–orbit shift": 0.2, "PBE0-D3(BJ) zero-point energy": -10.8, "heating to 298 K": -0.7}, "PBE0-D3(BJ)_entropy_at_298_K_J_per_mol_K": 17, "ωB97M-V_Gibbs_energy_at_1_bar_kJ_per_mol": {"298 K": 43, "500 K": 38, "700 K": 32}, "D3(BJ)_dispersion's_part_of_PBE0's_value_kJ_per_mol": 1.7}, "barrier": {"path": "One step, in the reactant's spin, in which one molecule of the co-reactant binds to the centre, and passes a hydrogen to the leaving ligand's donor atom. No other mechanism was searched, and one may be faster. Any complex of the two reactants isn't calculated here. Where a Lewis acid meets a base such as NH3 or H2O, the barrier from their complex can be higher by 100 kJ/mol or more.", "search": "It's the lowest found in 16 tries with the learned potential OrbMol-v2, refined in PBE0-D3(BJ). It was followed downhill to both sides in PBE0-D3(BJ) too.", "check_against_measurements": "This kind of step is unchecked, as the check had no such case. A check on 9 measured activation energies (of β-hydride elimination from alkyls of B, Al and Ga, and of the decay of SiH4, Si2H6 and GeH4) missed its marks, as only 5 gave a saddle in PBE0. With ωB97M-V added for such saddles, 9 of the same cases give one, and ωB97M-V is off by a mean of 10 kJ/mol (6.3%), and most on Si2H6, whose saddle lies under its products. Its changes between like molecules are 83% off, and too few are clear for a verdict.", "from_the_separate_reactants_to_the_saddle_without_tunnelling": {"enthalpy_at_298_K_kJ_per_mol": {"ωB97M-V": 62.0, "PBE0-D3(BJ)": 60.6, "r²SCAN-D4": 63.5, "ωB97M(2)": 68.9, "CCSD(T)": 62.9}, "agreement": "The 5 values agree on its sign. They span 8 kJ/mol, or 13% of ωB97M-V's.", "its_parts_kJ_per_mol": {"ωB97M-V electronic energy": 73.7, "spin–orbit shift": 0.1, "PBE0-D3(BJ) zero-point energy": -7.2, "heating to 298 K": -4.6}, "PBE0-D3(BJ)_entropy_at_298_K_J_per_mol_K": -131, "ωB97M-V_Gibbs_energy_at_1_bar_kJ_per_mol": {"298 K": 101, "500 K": 128, "700 K": 153}, "D3(BJ)_dispersion's_part_of_PBE0's_value_kJ_per_mol": -12.9}, "saddle_in_PBE0-D3(BJ)": {"imaginary_wavenumber_cm⁻¹": 500, "breaking": [{"bond": "N–H", "length_Å": 1.661, "order": 0.2}, {"bond": "Mo–Br", "length_Å": 2.899, "order": 0.24}], "forming": [{"bond": "Br–H", "length_Å": 1.513, "order": 0.73}, {"bond": "Mo–N", "length_Å": 1.979, "order": 0.9}], "moving_hydrogen's_intrinsic_charge_e": 0.2, "centre's_intrinsic_charge_e": 1.06, "atoms_Å": "Mo 0.000 0.000 0.000; Br -0.034 2.411 -0.174; Br -2.189 -0.305 0.921; Br 1.923 -0.214 1.399; Br -0.084 -2.852 -0.514; N 0.266 -0.291 -1.939; H -0.263 -1.831 -1.616; H 1.129 -0.723 -2.252; H 0.036 0.485 -2.550"}}, "rates": {"method": "Transition-state theory for this one path, with no tunnelling or recrossing, for a free precursor molecule in 100 Pa of the co-reactant. It's capped where the step or its reverse would outrun the collisions of hard spheres 5 Å across. Where the two bind by over about 90 kJ/mol, most of the precursor can be held as their complex, and reacts more slowly than this. It's the forward rate alone, in the high-pressure limit, so a small molecule at a reactor's pressure can be far slower, and a surface far faster. The rates aren't checked against measurements, and an error of 10 kJ/mol changes one 8-fold at 300 °C. The methods share their entropies, whose error can be tenfold too, and isn't in the spread.", "200 °C": {"log10_of_the_rate_per_s": {"ωB97M-V": -3.7, "PBE0-D3(BJ)": -3.5, "r²SCAN-D4": -3.9, "ωB97M(2)": -4.5, "CCSD(T)": -3.8}, "spread_across_methods_in_powers_of_ten": 0.9, "in_ωB97M-V": {"set_by": "the saddle", "ΔH_kJ_per_mol": 63, "log10_of_the_prefactor_of_exp(−ΔH/RT)_per_s": 3.3}}, "300 °C": {"log10_of_the_rate_per_s": {"ωB97M-V": -2.4, "PBE0-D3(BJ)": -2.3, "r²SCAN-D4": -2.5, "ωB97M(2)": -3.0, "CCSD(T)": -2.5}, "spread_across_methods_in_powers_of_ten": 0.8, "in_ωB97M-V": {"set_by": "the saddle", "ΔH_kJ_per_mol": 64, "log10_of_the_prefactor_of_exp(−ΔH/RT)_per_s": 3.4}}, "400 °C": {"log10_of_the_rate_per_s": {"ωB97M-V": -1.5, "PBE0-D3(BJ)": -1.4, "r²SCAN-D4": -1.6, "ωB97M(2)": -2.0, "CCSD(T)": -1.5}, "spread_across_methods_in_powers_of_ten": 0.6, "in_ωB97M-V": {"set_by": "the saddle", "ΔH_kJ_per_mol": 65, "log10_of_the_prefactor_of_exp(−ΔH/RT)_per_s": 3.6}}}, "species": [{"species": "MoBr4", "name": "molybdenum tetrabromide", "formula": "Br4Mo", "spin": "triplet", "⟨S²⟩_in_ωB97M-V": 2.015, "spins_tried": ["singlet", "triplet"], "electronic_energies_of_other_low_spins_over_this_one_kJ_per_mol": {"broken-symmetry singlet (a mixture of spins, with ⟨S²⟩ = 1.00 in ωB97M-V)": {"ωB97M-V": 30.6, "PBE0-D3(BJ)": 33.8, "r²SCAN-D4": 39.0, "ωB97M(2)": 29.9}}, "starts_relaxed": {"by the learned potential": 22, "by DFT, until clearly higher": 10}, "in_PBE0-D3(BJ)": {"bonds_to_the_centre": [{"ligand": "Br", "count": 4, "distances_Å": {"Mo–Br": 2.37}, "bond_order": 1.05, "relaxed_force_constant_N_per_m": 237, "ligand's_intrinsic_charge_e": -0.24}], "angles_degrees": {"Br–Mo–Br": [109, 110]}, "centre's_charge_e": {"intrinsic": 0.96, "Bader": 1.61}, "centre's_intrinsic_spin_population": 1.75, "dipole_moment_D": 0.0, "highest_filled_level_eV": -7.07, "orbital_gap_eV": 3.52, "zero_point_energy_kJ_per_mol": 9.1, "entropy_at_298_K_J_per_mol_K": 406, "strongest_harmonic_infrared_bands_[cm⁻¹,km/mol]": [[323, 175]], "atoms_Å": "Mo 0.000 0.000 0.000; Br -0.160 1.932 -1.363; Br -1.254 0.328 1.984; Br 2.271 -0.388 0.557; Br -0.852 -1.872 -1.177"}}, {"species": "NH3", "name": "ammonia", "formula": "H3N", "smiles": "N", "spin": "singlet"}, {"species": "MoBr3(NH2)", "name": "amidotribromomolybdenum", "formula": "H2Br3MoN", "spin": "triplet", "⟨S²⟩_in_ωB97M-V": 2.014, "spins_tried": ["singlet", "triplet"], "electronic_energies_of_other_low_spins_over_this_one_kJ_per_mol": {"broken-symmetry singlet (a mixture of spins, with ⟨S²⟩ = 0.92 in ωB97M-V)": {"ωB97M-V": 27.0, "PBE0-D3(BJ)": 28.9, "r²SCAN-D4": 32.6, "ωB97M(2)": 25.1}}, "starts_relaxed": {"by the learned potential": 50, "by DFT, until clearly higher": 10}, "in_PBE0-D3(BJ)": {"bonds_to_the_centre": [{"ligand": "Br", "count": 3, "distances_Å": {"Mo–Br": 2.401}, "bond_order": 1.02, "relaxed_force_constant_N_per_m": 213, "ligand's_intrinsic_charge_e": -0.29}, {"ligand": "NH2", "count": 1, "distances_Å": {"Mo–N": 1.885}, "bond_order": 1.2, "relaxed_force_constant_N_per_m": 415, "ligand's_intrinsic_charge_e": -0.16}], "angles_degrees": {"Br–Mo–Br": [105, 118], "Br–Mo–N": [98, 114]}, "centre's_charge_e": {"intrinsic": 1.09, "Bader": 1.74}, "centre's_intrinsic_spin_population": 1.8, "dipole_moment_D": 3.32, "highest_filled_level_eV": -6.49, "orbital_gap_eV": 3.33, "zero_point_energy_kJ_per_mol": 73.1, "entropy_at_298_K_J_per_mol_K": 416, "strongest_harmonic_infrared_bands_[cm⁻¹,km/mol]": [[301, 82], [470, 153], [725, 88], [1533, 41], [3535, 94]], "atoms_Å": "Mo 0.000 0.000 0.000; Br -0.669 1.981 -1.180; Br 0.049 0.632 2.312; Br 2.056 -0.681 -1.028; N -1.476 -1.077 -0.464; H -1.616 -2.036 -0.172; H -2.227 -0.737 -1.049"}}, {"species": "HBr", "name": "hydrogen bromide", "formula": "HBr", "smiles": "Br", "spin": "singlet"}], "run_times": ["search over shapes, conformers and spins, with the learned potential OrbMol-v2, 4 runs (2 to 7 atoms): 10 to 56 s each on 4 vCPUs (AMD EPYC).", "PBE0-D3(BJ) relaxations and vibrations, in the DFT code, 2 runs (5 to 7 atoms): 3,394 to 4,451 s each on 8 vCPUs (AMD EPYC).", "single points in four functionals, with PBE0's charges and bond orders, in the DFT code, 5 runs (5 to 9 atoms): 156 to 275 s each on 8 vCPUs (AMD EPYC).", "PBE0-D3(BJ) relaxations and vibrations, in the DFT code, 2 runs (2 to 4 atoms): 6 to 7 s each on 4 vCPUs (AMD EPYC).", "single points in four functionals, with PBE0's charges and bond orders, in the DFT code, 2 runs (2 to 4 atoms): 10 to 15 s each on 4 vCPUs (AMD EPYC).", "PBE0 single points without and with spin–orbit coupling, in the DFT code, 5 runs (2 to 9 atoms): 3 to 238 s each on 4 vCPUs (AMD EPYC).", "CCSD(T) in a triple-zeta basis, and MP2 in a quadruple-zeta one, in the DFT code, 2 runs (5 to 7 atoms): 694 to 861 s each on 16 vCPUs (AMD EPYC).", "CCSD(T) in a triple-zeta basis, and MP2 in a quadruple-zeta one, in the DFT code, 2 runs (2 to 4 atoms): 3 s each on 4 vCPUs (AMD EPYC).", "search for the saddle point, with the learned potential OrbMol-v2 (9 atoms): 61 s on 4 vCPUs (AMD EPYC).", "PBE0-D3(BJ) saddle search and vibrations, in the DFT code (9 atoms): 1,589 s on 8 vCPUs (AMD EPYC).", "CCSD(T) in a triple-zeta basis, and MP2 in a quadruple-zeta one, in the DFT code (9 atoms): 69 s on one H200."]}